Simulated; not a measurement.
{"formula": "AgSnAsSe3", "space_group": "P2_1/m", "property": "Bader charges", "method": {"name": "r²SCAN+rVV10, with Bader's analysis of the density", "program": "our DFT code", "known_error": "In our tests on over 100 crystals, our DFT code's and VASP's mean charges of an element differed by 0.01 e in the median, and by about 0.3 e at most, in perchlorates, where our DFT code's match a calculation with all the electrons."}, "notes": ["Sites are numbered by element in the order of the structure's list, and are given only where an element's atoms differ by 0.05 e or more.", "A Bader charge is not an oxidation state: in a salt it's usually smaller, and in an alloy it also counts how the atoms share the space.", "Our own script averages the atoms' charges, and gives any maximum of the density on a bond between two like atoms of a non-metal or metalloid to those atoms.", "The values leave out spin–orbit coupling.", "The remaining notes are on the crystal's structure and ground state.", "r²SCAN+rVV10 puts Cu's and Ag's filled d levels too high, so such a compound's gap is typically 0.6 to 1.1 eV too narrow, and can close."], "structure": {"cell": {"a": 8.227, "b": 3.892, "c": 9.232, "beta": 102.38}, "sites": [["Ag", "2e", 0.0818, 0.25, 0.0995], ["Sn", "2e", 0.219, 0.25, 0.7776], ["As", "2e", 0.6863, 0.25, 0.6064], ["Se", "2e", 0.1069, 0.25, 0.3872], ["Se", "2e", 0.5654, 0.25, 0.3422], ["Se", "2e", 0.7253, 0.25, -0.007]], "relaxed_in": "r²SCAN+rVV10", "starting_structure": "a calculated one from the Alexandria database"}, "values": {"mean_charges_e": {"Ag": 0.26, "Sn": 0.92, "As": 0.58, "Se": -0.59}, "charges_of_unlike_sites_e": {"Se1": -0.49, "Se2": -0.56, "Se3": -0.72}, "mean_basin_volumes_Å3": {"Ag": 19.0, "Sn": 23.4, "As": 18.9, "Se": 27.7}}, "ground_state": {"method": "r²SCAN+rVV10", "program": "our DFT code", "energy_above_hull_meV_per_atom": 97, "magnetic_order": "none"}, "run_times": {"this_property": ["Our DFT code, r²SCAN+rVV10 single point with Bader charges (12 atoms, 140 k-points): 12 s on 16 vCPUs (AMD EPYC)."]}}